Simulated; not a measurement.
{"formula": "Ti5VRh4", "space_group": "P4/mmm", "property": "magnetic ground state among collinear orders", "method": {"name": "r²SCAN", "program": "dft", "known_error": "On metals of V to Ni other than oxides and halides in our tests, it told rightly whether a magnet has a net moment or is an antiferromagnet in 82 of 96, made strong magnets' net moments 14% too large on average, and gave moments to 13 of 22 that have no magnetic order. Its competing phases and elements may have used any of our builds. Put on one zero, their energies agreed within 0.13 meV per atom in nine of ten, but about one magnetic run in fifty ended in another state."}, "notes": ["The moments are spins alone, and a site's is that within a sphere whose radius is about 0.4 of its atom's shortest bond.", "A label such as Ti3 counts that element's sites, in the structure's order.", "Plain r²SCAN's moments in the antiferromagnetic metals that we tested were about right where the measured ones are large, but 1 to 2 μB too high where those are about 2 μB or less. Plain r²SCAN also gives moments, small or large, to many metals that have no magnetic order."], "caution": "Some of these results are doubtful; see the notes after them.", "values": {"magnetic_order": "antiferromagnetic", "kind_of_order_is_decided_in_this_method": true, "net_moment_μB_per_formula_unit": 0.0, "site_moments_μB": {"Ti3": [0.08, -0.08], "V": [1.32, -1.32]}, "list_of_orders": [{"order": "the ground state's order (spins opposed in half of the V–V pairs at 3.11 Å, half at 4.40 Å and all at 15.28 Å)", "energy_meV_per_magnetic_atom": -17.7}, {"order": "spins opposed in half of the V–V pairs at 3.11 Å, half at 4.40 Å and none at 15.28 Å", "energy_meV_per_magnetic_atom": -17.3}, {"order": "spins opposed in half of the V–V pairs at 3.11 Å, half at 4.40 Å and half at 15.28 Å", "energy_meV_per_magnetic_atom": -16.6}, {"order": "parallel spins", "energy_meV_per_magnetic_atom": 0}, {"order": "spins opposed in all of the V–V pairs at 3.11 Å, none at 4.40 Å and none at 15.28 Å", "energy_meV_per_magnetic_atom": 9.4}]}, "structure": {"cell": {"a": 3.118, "c": 15.248}, "sites": [["Ti", "1a", 0, 0, 0], ["Ti", "2g", 0, 0, 0.1986], ["Ti", "2g", 0, 0, 0.3998], ["V", "1d", 0.5, 0.5, 0.5], ["Rh", "2h", 0.5, 0.5, 0.099], ["Rh", "2h", 0.5, 0.5, 0.2947]], "relaxed_in": "r²SCAN", "starting_structure": "a calculated one from the Alexandria database"}, "ground_state": {"method": "r²SCAN", "program": "dft", "energy_above_hull_meV_per_atom": 40}, "notes_on_the_results": {"notes": ["By their coarse meshes of k-points, the list's energies can be several meV off.", "Spins are opposed in half of the V–V pairs at 3.12 Å and in half at 4.41 Å. The spins form (112) layers 2.1 Å apart, two up and two down.", "This is the lowest state found from ten collinear starts. The list's distances and energies, per V, are from rougher runs with fewer k-points, on the structure relaxed from parallel spins. With the two compared states relaxed and with the full k-points, this state lies 29 meV per V below parallel spins. The list leaves out further states, from +3.1 up.", "In its magnetic order, a distortion shifts atoms by up to 0.04 Å, which is averaged out in the structure that is given."]}}